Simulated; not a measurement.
{"formula": "SmCr2B6", "space_group": "Immm", "property": "magnetic ground state among collinear orders", "method": {"name": "r²SCAN", "program": "our DFT code", "known_error": "On metals of V to Ni other than oxides and halides in our tests, it told rightly whether a magnet has a net moment or is an antiferromagnet in 82 of 96, made strong magnets' net moments 14% too large on average, and gave moments to 13 of 22 that have no magnetic order. Its competing phases and elements may have used one too. Put on one zero, their energies agreed within 0.13 meV per atom in nine of ten, but about one magnetic run in fifty ended in another state."}, "notes": ["The moments are spins alone, and a site's is that within a sphere whose radius is about 0.4 of its atom's shortest bond.", "Sm is calculated as trivalent, with its 4f electrons held in the core, so their moment and levels are left out. Its PAW file is pslibrary's, regenerated with an added f projector that was set by agreement with VASP.", "r²SCAN puts the magnetic metals Cr, Fe and Co too low in energy beside many of their compounds, so one that has been made can seem unstable, most of all where that element is among its competing phases.", "r²SCAN can give a metal moments that are too large, or that the real one lacks, and can choose the wrong order."], "caution": "Some of these results are doubtful; see the notes after them.", "values": {"magnetic_order_without_4f_moments": "antiferromagnetic", "kind_of_order_is_decided_in_this_method": true, "net_moment_without_4f_moments_μB_per_formula_unit": 0.0, "site_moments_without_4f_moments_μB": {"Cr": [1.05, -1.05]}, "list_of_orders": [{"order": "the ground state's order (spins opposed in all of the Cr–Cr pairs at 2.57 Å, all at 3.08 Å, half at 3.94 Å and all at 5.73 Å)", "energy_meV_per_magnetic_atom": -23}, {"order": "spins opposed in none of the Cr–Cr pairs at 2.57 Å, none at 3.08 Å, all at 3.94 Å and none at 5.73 Å (0.6 μB on Cr)", "energy_meV_per_magnetic_atom": -8.5}, {"order": "spins opposed in none of the Cr–Cr pairs at 2.57 Å, all at 3.08 Å, half at 3.94 Å and all at 5.73 Å (0.7 μB on Cr)", "energy_meV_per_magnetic_atom": -4.7}, {"order": "spins opposed in all of the Cr–Cr pairs at 2.57 Å, all at 3.08 Å, half at 3.94 Å and none at 5.73 Å (0.7 μB on Cr)", "energy_meV_per_magnetic_atom": -1.9}, {"order": "parallel spins (0.4 μB on Cr)", "energy_meV_per_magnetic_atom": 0}]}, "structure": {"cell": {"a": 3.101, "b": 6.564, "c": 8.288}, "sites": [["Sm", "2a", 0, 0, 0], ["Cr", "4j", 0.5, 0, 0.3454], ["B", "4h", 0, 0.14, 0.5], ["B", "8l", 0, 0.2357, 0.3029]], "relaxed_in": "r²SCAN", "starting_structure": "a calculated one from the Materials Project"}, "ground_state": {"method": "r²SCAN", "program": "our DFT code", "energy_above_hull_meV_per_atom": 13}, "notes_on_the_results": {"notes": ["By their coarse meshes of k-points, the list's energies can be several meV off.", "Spins are opposed in all of the Cr–Cr pairs at 2.56 Å and in all at 3.10 Å.", "This is the lowest state found from 17 collinear starts. The list's distances and energies, per Cr, are from rougher runs with fewer k-points, on the structure relaxed from parallel spins. With the two compared states relaxed and with the full k-points, this state lies 27 meV per Cr below parallel spins. The list leaves out further states, from +2.3 up."]}}